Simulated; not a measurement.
{"formula": "MnNiP", "space_group": "Pnma", "property": "magnetic moments under pressure", "method": {"name": "r²SCAN, from cells of slightly less and more volume with the shape and atoms relaxed, at 0 K", "program": "dft", "known_error": "In our tests of r²SCAN on three strongly magnetic metals, the net moment's fall with pressure was within 12% of the measured one in two of them, but three times too small in YFe₂, and in 29 crystals whose d ln m/d ln V was 1 or more, another meta-GGA found no magnetic order in half, and typically differed by a factor of two in the rest."}, "notes": ["r²SCAN can give V, Cr or Mn moments that are too large, or that the real metal lacks, and may then make it far too soft. In one test, on ten metals in which a third or more of the atoms were of those elements and had at least 1 μB, three bulk moduli were 24 to 43% below the measured ones, and the rest within 18%.", "The remaining notes are on the crystal's structure and ground state.", "r²SCAN can give a metal moments that are too large, or that the real one lacks, and can choose the wrong order.", "r²SCAN's large moments on Mn made several metals' volumes over 5% too large in our tests."], "values": {"log_moment_slope_with_log_volume": 0.97, "hydrostatic_bulk_modulus_GPa": 135}, "structure": {"cell": {"a": 5.87, "b": 3.585, "c": 6.794}, "sites": [["Mn", "4c", 0.0286, 0.25, 0.1718], ["Ni", "4c", 0.1458, 0.25, 0.5617], ["P", "4c", 0.2651, 0.25, 0.8737]], "relaxed_in": "r²SCAN", "starting_structure": "a calculated one from the Materials Project"}, "ground_state": {"method": "r²SCAN", "program": "dft", "energy_above_hull_meV_per_atom": 0, "magnetic_order": "antiferromagnetic"}, "notes_on_the_results": {"notes": ["With 2% less and more volume (steps of 0.02 in ln V), and the shape and atoms relaxed, in the same magnetic order, the pressure changes by +2.83 and −2.58 GPa, which is a bulk modulus of 135 GPa. Each 1% of volume changes a by 0.38%, b by 0.41% and c by 0.21%.", "The integral of the spin density's size, which is 1.32 μB per atom, changes by −1.99% when squeezed and by +1.89% when stretched, so d ln m/d ln V is 0.97."]}, "run_times": {"this_property": ["r²SCAN relaxation in a fixed cell, 6 runs (12 atoms, 600 k-points, spin-polarised): from 28 s (2 steps) to 58 s (4 steps) on 16 vCPUs (AMD EPYC), summing to 4.0 min."]}}